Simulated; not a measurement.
{"formula": "FeCo3Al4", "space_group": "P4/mmm", "property": "orbital make-up of the electronic states", "method": {"name": "r²SCAN, with Löwdin's projections of the states", "program": "our DFT code", "known_error": "In our tests on 61 crystals, our DFT code and VASP agreed within 0.05 eV on a centre and 1 point on a share nine times in ten, but another choice of orbitals often changes a share by 10 to 60% of itself, and typically moves a centre by 0.1 eV, or by 0.3 for an early metal's d and 0.7 for a metal's p."}, "notes": ["Our DFT code projects the states on free atoms' orbitals, made orthogonal by Löwdin's method, and our own script averages over energy, so counts and shares are approximate.", "A shell's centre is the mean energy of the middle 80% of its filled states, over all its element's atoms, and its marks are the means around their 10% and 90% points. Its count includes its share of the bonds, so a formally empty shell has one too.", "Energies are from the Fermi level, and states are counted down to −12 eV, or −17 for Al 3p. A shell may have gaps between its marks, so its centre is a mean and needn't be a level. Weight in a distant band can pull a mark far out, and the centre too.", "Densities of states are of both spins, and are converged to about 5%, except beside narrow peaks and in dips. Those at the Fermi level are averaged over about 0.1 eV, so beside a steep edge they take in its tail.", "The rest of the states lies in shells that aren't named, such as most elements' outer s, or in no orbital, as between the atoms. Most metals' empty p shells aren't projected on, so their neighbours' counts and shares take in part of that weight.", "The remaining notes are on the crystal's structure and ground state.", "r²SCAN puts the magnetic metals Cr, Fe and Co too low in energy beside many of their compounds, so one that has been made can seem unstable, most of all where that element is among its competing phases.", "r²SCAN can give a metal moments that are too large, or that the real one lacks, and can choose the wrong order."], "values": {"filled_shells": {"Fe 3d": {"electrons_per_atom": 6.9, "centre_eV": -2.18, "lower_mark_eV": -4.2, "upper_mark_eV": -0.6}, "Co 3d": {"electrons_per_atom": 8.1, "centre_eV": -2.04, "lower_mark_eV": -4.0, "upper_mark_eV": -1.0}, "Al 3p": {"electrons_per_atom": 2.3, "centre_eV": -4.33, "lower_mark_eV": -8.2, "upper_mark_eV": -1.5}}, "states_at_the_fermi_level_per_eV_per_atom": 0.22, "mean_states_per_eV_per_atom_in_ranges_from_the_fermi_level": {"−1.5 to 0 eV": 1.03, "−0.3 to 0 eV": 0.24, "0 to 0.3 eV": 0.21, "0 to 1.5 eV": 0.48}, "shares_at_the_fermi_level_percent": {"Co 3d": 40, "Fe 3d": 30, "Al 3p": 20, "the rest": 10}, "states_at_the_fermi_level_per_eV_per_atom_of_its_element": {"Fe 3d": 0.53, "Co 3d": 0.23, "Al 3p": 0.087}}, "structure": {"cell": {"a": 2.796, "c": 11.934}, "sites": [["Fe", "1a", 0, 0, 0], ["Co", "1b", 0, 0, 0.5], ["Co", "2g", 0, 0, 0.2575], ["Al", "2h", 0.5, 0.5, 0.1355], ["Al", "2h", 0.5, 0.5, 0.3783]], "relaxed_in": "r²SCAN", "starting_structure": "a calculated one from the Alexandria database"}, "ground_state": {"method": "r²SCAN", "program": "our DFT code", "energy_above_hull_meV_per_atom": 9, "magnetic_order": "antiferromagnetic"}, "notes_on_the_results": {"notes": ["Within 1.5 eV of the Fermi level the density of states, per eV and atom and averaged over about 0.1 eV, is highest (2.14) at −1.45 eV. It stays above half of that from −2.18 to −0.88 eV, which reaches beyond those 1.5 eV. Within 1.5 eV of the Fermi level it is lowest (0.20) at +0.15 eV."]}, "run_times": {"this_property": ["Our DFT code, r²SCAN single point with density of states (16 atoms, 243 k-points, 1,734-point k-mesh for the density of states, spin-polarised): 26 s on 16 vCPUs (AMD EPYC)."]}}